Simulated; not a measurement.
{"formula": "CsH2I3", "space_group": "P-1", "property": "Bader charges", "method": {"name": "r²SCAN+rVV10, with Bader's analysis of the density", "program": "our DFT code", "known_error": "In our tests on over 100 crystals, our DFT code's and VASP's mean charges of an element differed by 0.01 e in the median, and by about 0.3 e at most, in perchlorates, where our DFT code's match a calculation with all the electrons."}, "notes": ["Sites are numbered by element in the order of the structure's list, and are given only where an element's atoms differ by 0.05 e or more.", "A Bader charge is not an oxidation state: in a salt it's usually smaller, and in an alloy it also counts how the atoms share the space.", "Our own script averages the atoms' charges, and gives any maximum of the density on a bond between two like atoms of a non-metal or metalloid to those atoms.", "The values leave out spin–orbit coupling.", "The remaining notes are on the crystal's structure and ground state.", "The gap of a halide in r²SCAN+rVV10 is typically 25 to 35% too narrow, by our tests.", "With spin–orbit coupling a gap in r²SCAN+rVV10 is usually too narrow, so it needn't be nearer the real one than the gap without."], "caution": "The crystal's structure or ground state is in some doubt; see the notes after the results.", "values": {"mean_charges_e": {"Cs": 0.84, "H": 0.04, "I": -0.31}, "charges_of_unlike_sites_e": {"H1": -0.02, "H2": 0.1, "I1": -0.38, "I2": -0.05, "I3": -0.48}, "mean_basin_volumes_Å3": {"Cs": 41.2, "H": 6.2, "I": 51.2}}, "structure": {"cell": {"a": 5.986, "b": 8.527, "c": 9.776, "alpha": 98.35, "beta": 122.16, "gamma": 90.59}, "sites": [["Cs", "2i", 0.0601, 0.1823, 0.3203], ["H", "2i", 0.4257, 0.2793, 0.9937], ["H", "2i", 0.2909, 0.7771, 0.2735], ["I", "2i", 0.186, 0.6742, 0.386], ["I", "2i", 0.376, 0.3957, 0.1236], ["I", "2i", 0.5765, 0.0968, 0.8308]], "relaxed_in": "r²SCAN+rVV10", "starting_structure": "a calculated one from the Alexandria database"}, "ground_state": {"method": "r²SCAN+rVV10", "program": "our DFT code", "energy_above_hull_meV_per_atom": 47, "magnetic_order": "none"}, "notes_on_the_results": {"notes": ["The remaining notes are on the crystal's structure and ground state.", "The crystal's relaxation moved far from the starting structure.", "The crystal's strongest bonds, judged by their lengths, formed layers before its relaxation, and now form a three-dimensional network."]}, "run_times": {"this_property": ["Our DFT code, r²SCAN+rVV10 single point with Bader charges (12 atoms, 105 k-points): 19 s on 16 vCPUs (Intel Xeon)."]}}